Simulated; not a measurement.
{"formula": "Ag2Rh2TiS6", "space_group": "C2/m", "property": "refractive index and optical absorption", "method": {"name": "r²SCAN by independent particles, moved to HSE06's gap, without excitons, local fields, phonons or spin–orbit coupling", "program": "dft", "known_error": "In our tests on 54 crystals with direct gaps over 1.2 eV, it missed the refractive index measured below the gap by 3% on average, while Abbe numbers were about a quarter too high, and absorption near the edge was often only half the measured."}, "notes": ["The onsets share the error of HSE06's gap. In our tests on 13 compounds of Ru, Rh or Os without moments, to which it gave under 2.3 eV, HSE06's gap was always wider than the measured one, by 0.35 eV on average.", "Coordinates of k are in the reciprocal axes of the conventional cell.", "The remaining notes are on the crystal's structure and ground state.", "r²SCAN puts Cu's and Ag's filled d levels too high, so such a compound's gap is typically 0.6 to 1.1 eV too narrow, and can close."], "structure": {"cell": {"a": 6.033, "b": 10.196, "c": 7.535, "beta": 117.27}, "sites": [["Ag", "4g", 0, 0.3223, 0], ["Rh", "4h", 0, 0.3323, 0.5], ["Ti", "2c", 0, 0, 0.5], ["S", "4i", 0.4509, 0, 0.7073], ["S", "8j", 0.0588, 0.1723, 0.2987]], "relaxed_in": "r²SCAN", "starting_structure": "a calculated one from the Alexandria database"}, "values": {"refractive_index_at_long_wavelengths": 3.51, "electronic_permittivity": 12.3, "refractive_index_at_589_nm": 4.38, "refractive_index_at_589_nm_by_polarisation": {"at 40° from c": 3.78, "along b": 4.51, "at 13° from a": 4.88}, "birefringence_at_long_wavelengths": 0.467, "birefringence_at_589_nm": 1.102, "abbe_number": null, "onset_of_direct_absorption_at_1_per_μm_eV": 1.68, "onset_above_band_gap_eV": 0.52, "onset_of_direct_absorption_at_10_per_μm_eV": 1.89, "direct_absorption_at_589_nm_per_μm": 37, "efficiency_of_an_ideal_solar_cell_0.5_μm_thick_by_direct_absorption_percent": 18.5}, "ground_state": {"method": "r²SCAN", "program": "dft", "energy_above_hull_meV_per_atom": 64, "magnetic_order": "none"}, "notes_on_the_results": {"notes": ["Every transition is moved up by 0.72 eV, which makes the least direct gap 1.57 eV, as in HSE06. The band gap in HSE06 is 1.15 eV, and without phonons nothing is absorbed between the two.", "The transition across r²SCAN's least direct gap, at a point near k = (0.03, 0.55, 0), is weak: its Kane energy 2|p|²/m is 0.03 eV, as a mean over polarisations. The first transition at that point whose mean Kane energy is 1 eV or more lies 1.46 eV higher.", "The polarisations' onsets lie close together: their spread, from where one reaches 1 per μm to where all do, is 0.04 eV.", "Up to 9 eV, the mean ε₂, smoothed by 0.1 eV, has peaks of 13 at 2.1 eV and 15 at 3.4 eV.", "Light of 589 nm lies above the direct gap, so the index there is the real part of a complex one, which we haven't tested and which can change fast with the wavelength. The mean index doesn't rise from 656 nm to 486, where it is 4.94 and 3.69, so it has no Abbe number.", "Sunlight (AM1.5G) offers 42.2 mA/cm² above the band gap of 1.15 eV, of which a film 500 nm thick on a mirror, with no reflection at its front, absorbs 23.8 by direct transitions. With only the radiative loss of a perfect absorber with that gap, a film's efficiency would be 18.5%. With so indirect a gap a real film also absorbs with a phonon's help, as silicon does, and could be far more efficient."]}, "run_times": {"this_property": ["HSE06 single point with band energies (11 atoms, 84 k-points, bands at 11 k-points): 27 s on 16 vCPUs (AMD EPYC).", "r²SCAN single point with independent-particle optics (11 atoms, 180 k-points, 116 bands, k·p interpolation between the k-points): 66 s on 4 vCPUs (AMD EPYC).", "r²SCAN single point with independent-particle optics (11 atoms, 180 k-points, 1 k-point for the optics, 31 empty bands): 31 s on 4 vCPUs (AMD EPYC).", "Together these used 14 vCPU-minutes."]}}